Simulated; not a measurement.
{"formula": "Pd5Ag2Te", "space_group": "I4mm", "property": "relaxed structure and formation energy", "method": {"name": "r²SCAN", "program": "dft", "known_error": "On alloys and other crystals with few anions or none in our tests, it missed measured formation enthalpies by 0.05 eV per atom and volumes by 1.5% on average. Its competing phases and elements may have used any of our builds. Put on one zero, their energies agreed within 0.13 meV per atom in nine of ten, but about one magnetic run in fifty ended in another state."}, "notes": ["A learned potential took the relaxation's first steps, and DFT finished it. No distortion of lower symmetry was looked for, except any that an order of spins or orbitals brings, so the crystal may be unstable against one.", "The values with spin–orbit coupling rest on a further run, with no atom moved. All the others leave it out.", "The hull is built from a list of measured and predicted phases of these elements, in the same method. Most of those were relaxed by a learned potential and then loosely by DFT, which in a few left the potential's cell as it was.", "In our tests the cohesive energies of 22 transition metals missed by 0.4 eV per atom on average, and a compound carries its elements' errors in proportion.", "The states at the Fermi level are averaged over about 0.1 eV.", "A label such as Pd1 counts that element's sites, in the structure's order.", "The formation energy is relative to fcc Pd (ferromagnetic in r²SCAN, unlike the real metal; the moments lower that metal by about 10 meV per Pd atom), fcc Ag and trigonal Te.", "Our list of phases has no other structure of this formula, so none was compared."], "values": {"formation_energy_eV_per_atom": -0.144, "energy_above_hull_meV_per_atom": 33, "cohesive_energy_eV_per_atom": 3.71, "band_gap_eV": 0.0, "states_at_fermi_level_per_eV_per_atom": 0.38, "unenhanced_sommerfeld_coefficient_mJ_per_K2_per_mol_of_atoms": 0.9, "density_g_per_cm3": 10.97, "volume_Å3_per_atom": 16.57, "magnetic_order": "none", "formation_energy_with_spin_orbit_eV_per_atom": -0.137, "band_gap_with_spin_orbit_eV": 0.0, "states_at_fermi_level_with_spin_orbit_per_eV_per_atom": 0.38, "dimensions_of_bonding": 3, "is_polar": true, "nearest_neighbours_Å": {"Pd–Te": 2.52, "Pd–Ag": 2.8}, "neighbours": {"Pd1": "1 Te at 2.52 Å and 8 Pd (4 at 2.79 and 4 at 2.85 Å) [1 more Te at 3.30 Å]", "Pd2": "2 Te at 2.65 and 2.95 Å, 6 Pd at 2.79 to 3.06 Å and 4 Ag (2 at 2.80 and 2 at 2.81 Å)", "Ag": "8 Pd (4 at 2.80 and 4 at 2.81 Å) and 2 Ag at 2.91 Å", "Te": "9 Pd (1 at 2.52, 4 at 2.65 and 4 at 2.95 Å)"}, "lowest_mixture_of_other_formulas": [{"formula": "Pd6Ag5Te", "space_group": "Immm", "share_of_atoms": 0.6, "formation_energy_eV_per_atom": -0.144, "structure_is_from": "Alexandria"}, {"formula": "Pd5Te", "space_group": "C2/m", "share_of_atoms": 0.364, "formation_energy_eV_per_atom": -0.208, "structure_is_by_analogy": true}, {"formula": "Pd3Te2", "space_group": "R32", "share_of_atoms": 0.036, "formation_energy_eV_per_atom": -0.398, "structure_is_from": "OQMD"}], "energy_above_that_mixture_meV_per_atom": 33}, "structure": {"cell": {"a": 6.748, "c": 5.821}, "sites": [["Pd", "2a", 0, 0, 0], ["Pd", "8c", 0.2268, 0.2268, 0.3035], ["Ag", "4b", 0, 0.5, 0.0508], ["Te", "2a", 0, 0, 0.5666]], "relaxed_in": "r²SCAN", "before_relaxation": {"source": "a calculated one from the Alexandria database", "space_group": "I4mm", "cell": {"a": 6.799, "c": 5.896}, "sites": [["Pd", "2a", 0, 0, 0], ["Pd", "8c", 0.2269, 0.2269, 0.3011], ["Ag", "4b", 0, 0.5, 0.0483], ["Te", "2a", 0, 0, 0.5666]]}}, "notes_on_the_results": {"notes": ["No lower state came from starting with parallel spins."]}, "run_times": {"relaxation_and_ground_state": ["The learned potential PET-MAD, first guess at the structure, which DFT may not use (8 atoms): 12 s on 4 vCPUs (AMD EPYC).", "r²SCAN single point, 5 runs (8 atoms): from 8 s (256 k-points, light settings) to 17 s (9×9×9 k-mesh) on 4 vCPUs (AMD EPYC), summing to 67 s.", "r²SCAN relaxation (8 atoms, 7×7×7 k-mesh, 5 steps): 24 s on 4 vCPUs (AMD EPYC).", "r²SCAN single point with band energies (8 atoms, 7×7×7 k-mesh, bands at 150 k-points): 29 s on 4 vCPUs (AMD EPYC).", "r²SCAN single point with density of states (8 atoms, 192 k-points, 1,536-point k-mesh for the density of states): 28 s on 4 vCPUs (AMD EPYC).", "r²SCAN+SOC single point with density of states (8 atoms, 192 k-points, 1,536-point k-mesh for the density of states): 33 s on 16 vCPUs (AMD EPYC).", "Together these used 19 vCPU-minutes."]}}